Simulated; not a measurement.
{"film": "amorphous Ga–Zn oxide (Ga:Zn = 2:1)", "defect": "an oxygen vacancy", "method": "Plane-wave PAW DFT in VASP 6.6.1, with the potentials In_d, Ga_d_GW, Zn, O and H, at 450 eV, in a periodic amorphous cell of about 72 metal atoms, made self-consistent at the one k-point (¼, ¼, ¼). Each run begins with a rough one in PBEsol, which in a charged cell gives a BRMIX warning, as it starts from neutral atoms. Every run is a single point at a structure that r²SCAN relaxed in our DFT code, in a cell that a learned potential had quenched. A defect's structure is a minimum from a search about one site. It needn't be the lowest there, nor its charge the stable one. The cell has one defect for about 100 O, and a uniform background cancels any charge. Its O are matched to the perfect film's by the least movement, which also names any vacant site, and a distance from the defect is from the nearest of that site and its H. r²SCAN and LAK are meta-GGAs, and HSE06 is a screened hybrid. A quadrupole coupling, as NMR sees it, is C_Q = eQV_zz/h, where V_zz is the largest principal value in size of the electric field gradient at the nucleus, with the atoms at rest and no spin. η is that tensor's asymmetry, from 0 to 1, and near 1 the sign of C_Q means little. Q is 2.85783 for ²H, −25.58 for ¹⁷O, 772 for ¹¹⁵In, 107 for ⁷¹Ga and 122 for ⁶⁷Zn, in mb (Pyykkö, Mol. Phys. 116, 1328, 2018), the last good to 8%. The cores are frozen, so their polarisation is left out. The atoms described are any H, any hydroxyl's O, the nearest metal to any H on metal and, where electrons are trapped, the nearby metal or pair of metals whose spheres gain most s electrons in r²SCAN. Beside an H, those must also match the metals that hold the electrons in our DFT code. If that leaves no O or no metal, the most changed one is added, which is that within 4 Å whose 1s level the defect moves most, up or down. In, Ga and Zn count as bonded to O within 2.65, 2.35 and 2.5 Å, and to H within 2.45, 2.2 and 2.25, and H to O within 1.3.", "film's_making": "The film is modelled by 8 cubic, periodic and stoichiometric cells of 168 atoms, with no surface and no hydrogen of their own. A learned potential cooled each from a melt, at 10 K/ps from 1,900 to 700 K, at no pressure. r²SCAN relaxed the cells to zero pressure, though a cube keeps a shear stress of about 1 GPa, and aged them: it put a vacancy (neutral, and +2) or a proton at each O, or a hydride beside each metal atom, relaxed, undid that and relaxed again, and kept any form that was over 0.04 eV lower with no O–O or metal–metal bond. A wider search can still find lower ones. A sputtered or ALD film isn't made so, and its structure may differ.", "known_errors": "Against PySCF's r²SCAN with all electrons in 11 small molecules, the gradients at In, Ga and Zn were on average 10 to 12% too small with the usual potentials, and 2 to 4% with semicore ones, which free the next s and p shells. With either they were about 4% too small at O, and 3% too large at H. In four cells of amorphous InGaZnO₄, semicore potentials raised In's by 10%, Ga's by 9% and Zn's by 4%. No value here is corrected for that. In five defects' cells with the usual potentials, a cutoff of 600 eV or four k-points moved an element's in r²SCAN by under 1% on average. No larger cell was tried, and no second code has repeated a film.", "lab_check": "Against seven measured couplings of Zn, Ga and O in crystalline oxides and hydroxides, r²SCAN's median miss was 20%, which misses our bar of 15%, LAK's 20% and HSE06's 18%. r²SCAN's were 20 to 26% too small at three Ga, 43% at the one Zn, and up to 17% too large at three O. With semicore potentials, which we tried afterwards, its median miss was 18%. We found none at In or H, or in a film.", "series": "Quadrupole couplings: oxygen vacancies in amorphous Ga–Zn oxide (Ga:Zn = 2:1)", "cell": {"name": "cell 1, site 101", "atoms_with_no_defect": "Ga48 Zn24 O96", "side_Å": 12.83, "film's_density_g/cm³": 5.08}, "charge": "0", "metals_about_the_vacant_site_in_the_perfect_film": "Ga2Zn", "atoms_within_4_Å_of_the_defect_or_described_below,_by_their_numbers_in_this_cell,_xyz_in_Å": "the vacant site: 0.00 0.00 0.00; Ga 10: 0.63 0.39 1.32; Ga 42: -0.38 -1.61 -0.01; Zn 67: -1.28 1.35 -1.25; O 162: 2.45 -0.04 1.23; O 75: -1.82 -1.75 1.15; O 77: -2.50 -0.16 -1.44; O 142: 0.63 2.18 1.84; O 132: -0.22 -0.25 2.99; O 143: 0.96 -2.75 0.89; O 118: 0.14 1.91 -2.40; Ga 2: -2.21 -0.28 2.27; O 135: -0.57 -2.88 -1.37; O 137: -1.68 2.85 -0.17; Ga 6: 2.60 -1.87 0.96; O 106: -1.93 1.53 2.26; Ga 14: -0.72 3.33 1.31; O 166: 3.69 0.89 -1.07", "nuclei": [{"nucleus": "¹⁷O of atom 142", "is": "the most changed O within 4 Å", "neighbours_(and_how_many_O_each_metal_has)": "Ga at 1.85 Å (4 O), Ga at 1.87 Å (3 O), Zn at 2.17 Å (6 O)", "from_the_defect_Å": 2.92, "in_the_perfect_film": "Ga at 1.85 Å (4 O), Ga at 1.87 Å (4 O), Ga at 2.20 Å (5 O), Zn at 2.28 Å (6 O)", "moved_from_there_Å": 0.25, "in_the_perfect_film_in_r²SCAN": {"C_Q_MHz": -3.59, "η": 0.58}, "C_Q_MHz": {"r²SCAN": -3.72, "LAK": -3.54, "HSE06": -3.83}, "η": {"r²SCAN": 0.63, "LAK": 0.64, "HSE06": 0.6}}, {"nucleus": "⁷¹Ga of atom 10", "is": "a metal with a share of the trapped electrons", "neighbours": "O at 1.87, 1.87 and 1.98 Å; nearest metal Ga at 2.60 Å", "from_the_defect_Å": 1.51, "in_the_perfect_film": "O at 1.83, 1.85, 1.86 and 1.90 Å; nearest metal Zn at 2.79 Å", "moved_from_there_Å": 0.37, "s_electrons_gained_in_r²SCAN": 0.08, "in_the_perfect_film_in_r²SCAN": {"C_Q_MHz": -10.9, "η": 0.91}, "C_Q_MHz": {"r²SCAN": 18.2, "LAK": 18.6, "HSE06": 19.0}, "η": {"r²SCAN": 0.74, "LAK": 0.81, "HSE06": 0.77}}, {"nucleus": "⁷¹Ga of atom 42", "is": "a metal with a share of the trapped electrons", "neighbours": "O at 1.85, 1.87 and 1.98 Å; nearest metal Ga at 2.60 Å", "from_the_defect_Å": 1.66, "in_the_perfect_film": "O at 1.82, 1.82, 1.84 and 1.93 Å; nearest metal Ga at 3.14 Å", "moved_from_there_Å": 0.19, "s_electrons_gained_in_r²SCAN": 0.08, "in_the_perfect_film_in_r²SCAN": {"C_Q_MHz": 22.5, "η": 0.92}, "C_Q_MHz": {"r²SCAN": 23.6, "LAK": 24.3, "HSE06": 24.4}, "η": {"r²SCAN": 0.49, "LAK": 0.54, "HSE06": 0.52}}], "other_atoms_within_4_Å": {"columns": "the atom (and its neighbours), its distance from the defect in Å, C_Q in MHz in the perfect film in r²SCAN, the same here in r²SCAN, LAK and HSE06, and η here in r²SCAN", "rows": ["Zn 67 (3 O, was 4 O) 2.25 15.9 45.4 46.1 45.7 0.07", "O 162 (Ga3) 2.74 5.91 5.50 5.10 5.72 0.15", "O 75 (Ga2Zn) 2.78 4.26 3.90 3.70 4.00 0.58", "O 77 (Ga2Zn) 2.89 5.15 5.40 5.06 5.55 0.29", "O 132 (Ga2Zn2) 3.00 -3.72 -3.34 -3.16 -3.42 0.34", "O 143 (Ga3) 3.05 5.56 5.27 4.92 5.45 0.61", "O 118 (GaZn2) 3.07 5.13 5.16 4.80 5.30 0.77", "Ga 2 (5 O) 3.18 15.1 13.7 14.1 14.3 0.74", "O 135 (Ga3) 3.24 5.35 5.54 5.18 5.73 0.62", "O 137 (GaZn2) 3.32 4.82 4.97 4.68 5.12 0.34", "Ga 6 (4 O) 3.34 -13.4 -12.9 -12.8 -13.4 0.57", "O 106 (Ga2Zn) 3.34 3.75 -3.46 -3.31 3.59 1.00", "Ga 14 (4 O) 3.65 17.2 17.1 17.2 17.6 0.69", "O 166 (Ga2Zn) 3.94 4.90 4.98 4.64 5.16 0.73"]}, "run_times": ["r²SCAN ground state, with core levels and field gradients, in VASP, 2 runs (167 to 168 atoms): 538 to 550 s each on 16 vCPUs (Intel Xeon).", "LAK ground state, with core levels and field gradients, in VASP (167 atoms): 741 s on 16 vCPUs (AMD EPYC).", "HSE06 ground state, with core levels and field gradients, in VASP (167 atoms): 2,214 s on 16 vCPUs (Intel Xeon)."]}